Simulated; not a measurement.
{"formula": "Na2AsS3", "space_group": "C2/m", "property": "refractive index and optical absorption", "method": {"name": "r²SCAN by independent particles, moved to HSE06's gap, without excitons, local fields, phonons or spin–orbit coupling", "program": "dft", "known_error": "In our tests on 54 crystals with direct gaps over 1.2 eV, it missed the refractive index measured below the gap by 3% on average, while Abbe numbers were about a quarter too high, and absorption near the edge was often only half the measured."}, "notes": ["Local fields, which are strong in a molecule or a molecular ion, would lower the index most along its bonds, and can halve the birefringence.", "The onsets share the error of HSE06's gap. In our tests on 150 semiconductors to which it gave 1 to 4 eV, HSE06 missed the measured gap by 0.3 eV on average, and was up to about 1 eV too narrow in ionic ones.", "Coordinates of k are in the reciprocal axes of the conventional cell.", "The remaining notes are on the crystal's structure and ground state.", "The gap in r²SCAN is typically 20 to 30% too narrow, by our tests."], "values": {"refractive_index_at_long_wavelengths": 2.11, "electronic_permittivity": 4.44, "refractive_index_at_589_nm": 2.21, "refractive_index_at_589_nm_by_polarisation": {"nearly perpendicular to the ab plane": 2.15, "at 8° from a": 2.2, "along b": 2.28}, "birefringence_at_long_wavelengths": 0.14, "birefringence_at_589_nm": 0.122, "abbe_number": 13, "onset_of_direct_absorption_at_1_per_μm_eV": 3.43, "onset_above_band_gap_eV": 0.37, "onset_of_direct_absorption_at_10_per_μm_eV": 3.51, "direct_absorption_at_589_nm_per_μm": 0, "efficiency_of_an_ideal_solar_cell_0.5_μm_thick_by_direct_absorption_percent": 1.5}, "structure": {"cell": {"a": 6.803, "b": 11.418, "c": 7.703, "beta": 106.31}, "sites": [["Na", "4g", 0, 0.1625, 0], ["Na", "4h", 0, 0.3146, 0.5], ["As", "4i", 0.4427, 0, 0.8321], ["S", "4i", 0.2834, 0, 0.2562], ["S", "8j", 0.2307, 0.3409, 0.2369]], "relaxed_in": "r²SCAN", "starting_structure": "a calculated one, made by putting other elements into a structure from the Materials Project or the Crystallography Open Database and relaxing it with the learned potential PET-OMat"}, "ground_state": {"method": "r²SCAN", "program": "dft", "energy_above_hull_meV_per_atom": 11, "magnetic_order": "none"}, "notes_on_the_results": {"notes": ["Every transition is moved up by 0.78 eV, which makes the least direct gap 3.25 eV, as in HSE06. The band gap in HSE06 is 3.06 eV, and without phonons nothing is absorbed between the two.", "The transition across r²SCAN's least direct gap, at a point near k = (0.3, 1, −0.03), is forbidden or nearly so: its Kane energy 2|p|²/m is under 0.01 eV. The first transition at that point whose mean Kane energy is 1 eV or more lies 1.52 eV higher.", "Some polarisation reaches 1 per μm at 3.40 eV, and at 3.48 eV all of them do, a spread of 0.08 eV. The first polarisation lies along b and the last at 17° from a, 90° apart.", "Up to 10 eV, the mean ε₂, smoothed by 0.1 eV, has peaks of 3.8 at 3.7 eV, 6.3 at 5.7 eV, 6.8 at 7.1 eV and 7.6 at 9.0 eV.", "Sunlight (AM1.5G) offers 1.6 mA/cm² above the band gap of 3.06 eV, of which a film 500 nm thick on a mirror, with no reflection at its front, absorbs 0.6 by direct transitions. With only the radiative loss of a perfect absorber with that gap, a film's efficiency would be 1.5%."]}, "run_times": {"this_property": ["HSE06 single point with band energies (12 atoms, 36 k-points, bands at 6 k-points): 26 s on 16 vCPUs (Intel Xeon).", "r²SCAN single point with independent-particle optics (12 atoms, 63 k-points, 105 bands, k·p interpolation between the k-points): 45 s on 4 vCPUs (AMD EPYC).", "r²SCAN single point with independent-particle optics (12 atoms, 63 k-points, 1 k-point for the optics, 21 empty bands): 15 s on 4 vCPUs (Intel Xeon).", "Together these used 11 vCPU-minutes."]}}